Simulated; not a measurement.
{"formula": "ReF5", "space_group": "C2/c", "property": "band gap", "method": {"name": "HSE06, without phonons or spin–orbit coupling", "program": "dft", "known_error": "In our one test on a magnet of a 4d or 5d metal HSE06's gap was about 2 eV wider than the measured one, and in 44 magnetic insulators of 3d metals it missed by 0.7 eV on average."}, "notes": ["Excitations within a partly filled d shell can absorb light far below this gap.", "Spin–orbit coupling, which is left out, may change this gap.", "An atomic sphere holds only a third to three quarters of a 4d or 5d ion's spin.", "Coordinates of k are in the reciprocal axes of the conventional cell.", "The remaining notes are on the crystal's structure and ground state.", "The magnetic orders were compared without spin–orbit coupling, which is strong on Re, and can change which is lowest.", "r²SCAN+rVV10 can choose the wrong magnetic order, or give one to a crystal that really has none."], "caution": "The crystal's structure or ground state is in some doubt; see the notes after the results.", "structure": {"cell": {"a": 9.412, "b": 4.855, "c": 7.434, "beta": 113.49}, "sites": [["Re", "4a", 0, 0, 0], ["F", "4e", 0, 0.1532, 0.25], ["F", "8f", 0.0925, 0.3139, 0.9551], ["F", "8f", 0.193, 0.1514, 0.6403]], "relaxed_in": "r²SCAN+rVV10", "starting_structure": "a calculated one from the Alexandria database"}, "values": {"band_gap_eV": 2.65, "gap_type": "direct", "valence_top_at": "zone-boundary point k = (0.5, 0.5, −0.5)", "conduction_bottom_at": "zone-boundary point k = (0.5, 0.5, −0.5)", "least_direct_gap_eV": 2.65, "band_gap_with_spin_orbit_eV": null, "sizes_of_the_largest_moments_within_atomic_spheres_μB": {"Re": 0.88}}, "ground_state": {"method": "r²SCAN+rVV10", "program": "dft", "energy_above_hull_meV_per_atom": 18, "band_gap_eV": 1.14, "band_gap_with_spin_orbit_eV": 1.0, "magnetic_order": "antiferromagnetic"}, "notes_on_the_results": {"notes": ["The conduction bands are as low at the zone-boundary point k = (0.5, 0.5, 0), to within 0.01 eV.", "HSE06 with spin–orbit coupling isn't set up here for magnets. The change that the coupling makes in r²SCAN+rVV10 would leave a gap of 2.51 eV, but what it does to this partly filled shell there needn't hold in HSE06.", "The remaining notes are on the crystal's structure and ground state.", "The crystal's relaxation moved far from the starting structure."]}, "run_times": {"this_property": ["HSE06 single point with band energies (12 atoms, 60 k-points, bands at 5 k-points, spin-polarised): 49 s on 16 vCPUs (Intel Xeon)."]}}